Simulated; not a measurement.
{"formula": "LaAlTeO6", "space_group": "P-31c", "property": "dielectric response", "method": {"name": "r²SCAN perturbation theory, at 0 K", "program": "dft", "known_error": "In our tests against measurements, in r²SCAN, electronic permittivities of main-group and closed-shell compounds were typically 4% too high (65 crystals), and static ones under 20 were 4% off (85, mostly measured at room temperature)."}, "notes": ["The indices and the reflectance, at normal incidence, hold well below the gap and above the vibrations, and the polarisability is by Clausius and Mossotti's relation. A single permittivity is a mean over directions, and the single index and the reflectance follow from the mean electronic permittivity. The principal indices are listed lowest first, and the birefringence is their spread.", "Tensors have x along a and y in the plane of a and b, and a Born tensor is that of the atom at its site's listed position, with a row for each direction of the field.", "The listed frequencies are harmonic, at Γ and transverse, with each degenerate set given once. Stability away from Γ wasn't calculated.", "The values leave out spin–orbit coupling.", "The remaining notes are on the crystal's structure and ground state.", "The gap in r²SCAN is typically 20 to 30% too narrow, by our tests."], "values": {"static_permittivity": 13.6, "electronic_permittivity": 3.53, "ionic_permittivity": 10.1, "refractive_index": 1.88, "principal_refractive_indices": [1.865, 1.884, 1.884], "birefringence": 0.018, "reflectance_below_the_gap": 0.093, "electronic_polarisability_Å3_per_formula_unit": 12.7, "static_permittivity_tensor": [[14.0, 0, 0], [0, 14.0, 0], [0, 0, 12.7]], "electronic_permittivity_tensor": [[3.55, 0, 0], [0, 3.55, 0], [0, 0, 3.48]], "born_charges_e": [{"site": "La", "mean": 4.39, "tensor": [[4.04, -0.31, 0], [0.31, 4.04, 0], [0, 0, 5.08]]}, {"site": "Al", "mean": 2.93, "tensor": [[3.3, 0, 0], [0, 3.3, 0], [0, 0, 2.2]]}, {"site": "Te", "mean": 4.96, "tensor": [[5.12, 0, 0], [0, 5.12, 0], [0, 0, 4.65]]}, {"site": "O", "mean": -2.05, "tensor": [[-2.22, 0, 0.51], [0.08, -1.93, -0.52], [0.55, -0.53, -1.99]]}], "infrared_active_frequencies_cm-1": [93, 119, 144, 221, 243, 315, 326, 413, 458, 525, 546, 585, 649, 686], "permittivity_that_each_adds": [0.15, 3.95, 2.03, 0.06, 0.03, 0.33, 0.47, 0.67, 0.3, 1.21, 0.4, 0.04, 0.28, 0.11], "other_optical_frequencies_cm-1": [88, 137, 192, 245, 246, 324, 339, 345, 350, 429, 458, 534, 586, 600, 620, 623, 696, 730, 731, 779], "highest_polar_longitudinal_frequency_cm-1": 779}, "structure": {"cell": {"a": 5.069, "c": 10.484}, "sites": [["La", "2b", 0, 0, 0], ["Al", "2c", "1/3", "2/3", 0.25], ["Te", "2d", "2/3", "1/3", 0.25], ["O", "12i", 0.0018, 0.3771, 0.1478]], "relaxed_in": "r²SCAN", "starting_structure": "a calculated one from the Alexandria database"}, "ground_state": {"method": "r²SCAN", "program": "dft", "energy_above_hull_meV_per_atom": 0, "magnetic_order": "none"}, "notes_on_the_results": {"notes": ["Of the 10.1 that the ions add to the mean permittivity, 3.95 comes from the vibration at 119 cm⁻¹ (kinetic energy 63% La, 17% O and 17% Te), 2.03 from that at 144 cm⁻¹ (54% La and 35% O) and 1.21 from that at 525 cm⁻¹ (79% O and 16% Al). The lowest vibration that adds 0.1 or more is at 93 cm⁻¹ (99% La), and adds 0.15. The polar vibrations' mean frequency, weighted by what each adds and taken over inverse squares, is 155 cm⁻¹.", "The lowest optical vibration's kinetic energy is 51% Te, 39% O and 10% Al, and the highest one's 74% O, 14% Te and 12% Al.", "The structure's symmetry forbids piezoelectricity."]}, "run_times": {"this_property": ["r²SCAN DFPT Γ-point phonons, permittivity and Born charges with their ground state (18 atoms, 48 k-points, further k-points of its own for the field's response): 36 s on 16 vCPUs (AMD EPYC)."]}}